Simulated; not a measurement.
{"property": "capture of carriers at a defect's level", "host": "germanium", "formula": "Ge", "space_group": "Fd-3m", "defect": "C on a site of Ge next to an interstitial H", "symbol": "C_Ge–H_i", "level": "(0/-1)", "method": "Every value is calculated by DFT, and not measured, in our plane-wave PAW DFT code. Each is under its method's name: the screened hybrid HSE06; DD-r²SCAN, which is r²SCAN with a share of 1/ε∞ = 0.065 of unscreened exact exchange; the middle-range hybrid HISS; or plain r²SCAN, whose gap is too narrow. The cell has 216 sites, on the measured lattice (at 298 K, doi:10.1107/S0021889875010965), with a shifted 2×2×2 k-mesh and smooth cutoffs centred on 480 eV (HSE06 and HISS) and 510 eV (DD-r²SCAN and r²SCAN). The defect's runs and the band edges take large frozen cores for Ge. Each charge's start came from a search of many sites, shapes and spins in r²SCAN and HSE06, on an earlier build. HSE06 relaxed those starts. To find two states that a downhill path joins, one charge's structure is then given the other charge and relaxed. Each method relaxed both states at those spins, and followed each along the line through the minima, with closed shells kept unpolarised. Lower electronic states were searched for at both minima's structures, and not at the other points. The points take a looser SCF tolerance than the default, which moved a test's energy by under 0.2 meV. Where the carrier leaves its orbital on the defect, the difference of the two curves is extended as a straight line. Levels have Kumagai and Oba's correction (Phys. Rev. B 89, 195205), and count from that method's own band edges. Cross-sections follow Alkauskas, Yan and Van de Walle (Phys. Rev. B 90, 075202), on each method's anharmonic curves. All take HSE06's electron–phonon coupling with the bands within 26 meV of the edge, uncorrected for the cell's charge, and a point charge's Sommerfeld factor at HSE06's harmonic mean mass. That analysis is by our own code. There is no spin–orbit coupling, dispersion term, vibrational entropy or narrowing of the gap by vibrations.", "lab_check": {"result": "This kind missed most of the marks that were set before it was compared with measurements. Only its levels passed. The figures are HSE06's, mostly for Si, Ge and GaN, and no gate oxide or silicon nitride was checked.", "levels": "Passed in HSE06 and DD-r²SCAN, and missed in the other two. 55 of 57 were found, and missed by 0.13 eV on average (10% of the gap), and by up to 0.67. DD-r²SCAN's missed by 0.13, HISS's by 0.18 and r²SCAN's by 0.28. Differences within a host missed by 0.14 eV, which is 90% of their mean size, though those over 0.2 eV had the right sign in 93% of pairs. The only three in oxides (Ga₂O₃ and ZnO) were all about 0.4 eV too shallow (34 to 71% of their depth). HSE06's gaps of GaN and AlN are 8% too narrow, and the other hybrids' 5 to 16% too wide. Oxides' gaps may be further off.", "relaxation_energies": "Missed. 20 were too large by 0.17 eV on average (53% of the measured mean), as an offset and not a factor, and the other hybrids' were larger still. In GaN about 0.07 eV of that comes from how the measured ones are defined. Changes within a host were good to 28%, and those over 0.1 eV had the right sign in 96% of pairs. Ten phonon energies were 37% too low, largely as they leave out the ions beyond the cell.", "light": "Missed. All 16 energies were too low, by 0.45 eV on average (17%; DD-r²SCAN's missed by 12% and HISS's by 11%) and by up to 1.3 in ZnO, though changes over 0.2 eV within a host all had the right sign. Ten widths in GaN were within 11% on average, but their order was unreliable.", "cross_sections": "Missed badly. 30 of 44 got a value. The 16 that release under three times their relaxation energy were off by a median factor of 10, and by up to 10⁵. The other 14 were off by a median factor of about 6,000, and by up to 10¹⁰ or more, nearly all too low, as were all 7 at attractive centres.", "barriers": "Missed. The cross-sections' own had a value for only 11, which missed by 0.02 eV on average, or as much as their size. Of the 16 classical barriers on the curves, 8 were under 0.1 eV, and the rest were 0.12 to 2.3 eV. So a high barrier or a small cross-section here doesn't show that the real capture is slow."}, "known_error": "A random sample, of 69 levels of 25 defects, was repeated in HSE06 in a cell about twice as large, at one k-point. In gaps over 2 eV the levels moved by 0.3% of the gap on average, the relaxation energies by 1.5% of their mean and the barriers by 5% of theirs. In narrower gaps those were 1.3%, 7% and 27%, the last mostly in a few cases. Cross-sections typically moved under twofold, but at worst by over 10⁵ (in Ge). By the later, fuller set of those repeats, about one in nine distances between the minima, and one in seven Huang–Rhys factors, moved by 10% or more. Searching 26 crossings in all coordinates changed their barriers by about 20% of their mean, and lowered 5 by over 0.1 eV. In a small cell, VASP's HSE06 repeated 172 sums of the two relaxation energies to 0.3% of their mean in the wider gaps, and to 0.5% in the narrower. In one more it ended in another electronic state, and was 55% higher. A barrier that rests on an extended curve is rough. Searching 61 defects again, with three times the random moves, found a lower state at 7 of their 183 stable charges (4%).", "definitions": "Q is the mass-weighted distance along the straight line from the higher charge's minimum (x = 0) to the lower's (x = 1). A charge's relaxation energy is its energy at the other's structure above its own minimum. Its phonon energy is from the cell's curvature along Q about that minimum, and its Huang–Rhys factor counts the phonons in its relaxation. A barrier on the curves is the least classical energy at which the two states meet, with the carrier at its band's edge. Tunnelling or a crossing off the line can make a real activation energy far lower, and a repulsive centre's field adds to it. Marcus's is (released − λ)²/4λ, for the mean relaxation energy λ, where the two are within twofold. A capture is inverted if it releases more than the final charge's relaxation energy. Light's energies are vertical ones, between the level and that band's edge. They're given where they lie in the gap and both charges keep the carrier on the defect, and don't show that it glows. A width is at half height, for a Gaussian. It takes one vibration along the line for all those in the cell, and so is narrower than they would give wherever soft and stiff ones both take part. A cross-section is for direct capture by many phonons alone, into one final structure, and is the coefficient over √(3kT/m), with the density-of-states mass. It leaves out capture through excited or hydrogen-like states, other vibrations, Auger capture and light, so a real one can be far larger. The carrier is taken to be in its band, though many oxides trap holes by themselves. A host's atom between the sites, with an empty site beside it, has sometimes just swung aside by about 1 Å, with its bonds whole. A small v is a vacancy.", "notes_with_values_in_HSE06_unless_they_name_another_method": ["Some of these results are doubtful; see the notes after them."], "band_gap_eV": {"HSE06": 0.79, "DD-r²SCAN": 0.7, "HISS": 1.06, "r²SCAN": 0.45}, "level_above_valence_band_eV": {"HSE06": 0.1, "DD-r²SCAN": 0.1, "HISS": 0.34, "r²SCAN": -0.03}, "distance_between_the_minima_u½Å": {"HSE06": 3.82, "DD-r²SCAN": 3.58, "HISS": 3.85, "r²SCAN": 3.17}, "longest_move_of_an_atom_Å": {"HSE06": 0.35, "DD-r²SCAN": 0.33, "HISS": 0.36, "r²SCAN": 0.29}, "states": [{"charge": 0, "net_spin_μB": 1, "structure_in_HSE06": "One C lies 0.94 Å from a 4-fold site of Ge, with 1 H at 1.10 Å and 3 Ge at 2.05 Å. One H lies between the sites, with 1 C at 1.10 Å and 6 Ge at 2.38 to 2.65 Å. Those two atoms are 1.10 Å apart.", "relaxation_is_a_rough_one_from_an_extended_curve_in": "HSE06, DD-r²SCAN, HISS and r²SCAN", "relaxation_energy_eV": {"HSE06": 0.25, "DD-r²SCAN": 0.22, "HISS": 0.32, "r²SCAN": 0.18}, "phonon_energy_meV": {"HSE06": 12, "DD-r²SCAN": 12, "HISS": 14, "r²SCAN": 11}, "Huang_Rhys_factor": {"HSE06": 20.0, "DD-r²SCAN": 18.0, "HISS": 23.0, "r²SCAN": 16.0}}, {"charge": -1, "net_spin_μB": 0, "structure_in_HSE06": "One C lies between the sites, with 1 H at 1.10 Å and 3 Ge at 2.04 Å. One H lies between the sites, with 1 C at 1.10 Å and 6 Ge at 2.41 to 2.61 Å. A 4-fold site of Ge is empty, 1.04 Å from the C and 2.14 Å from the H. Those two atoms are 1.10 Å apart.", "relaxation_energy_eV": {"HSE06": 0.35, "DD-r²SCAN": 0.31, "HISS": 0.39, "r²SCAN": 0.24}, "phonon_energy_meV": {"HSE06": 15, "DD-r²SCAN": 15, "HISS": 16, "r²SCAN": 15}, "Huang_Rhys_factor": {"HSE06": 24.0, "DD-r²SCAN": 21.0, "HISS": 25.0, "r²SCAN": 16.0}}], "electron_capture": {"reaction": "C_Ge–H_i(0) + e⁻ → C_Ge–H_i(-1)", "centre": "neutral", "energy_released_eV": {"HSE06": 0.69, "DD-r²SCAN": 0.6, "HISS": 0.73, "r²SCAN": 0.48}, "barrier_rests_on_an_extended_curve_in": "HSE06, DD-r²SCAN, HISS and r²SCAN", "barrier_on_the_curves_eV": {"HSE06": 0.08, "DD-r²SCAN": 0.06, "HISS": 0.07, "r²SCAN": 0.04}, "Marcus's_barrier_eV": {"HSE06": 0.13, "DD-r²SCAN": 0.11, "HISS": 0.1, "r²SCAN": 0.09}, "emitted_light_eV": {"HSE06": 0.34, "DD-r²SCAN": 0.29, "HISS": 0.33, "r²SCAN": 0.24}, "its_width_at_0_K_eV": {"HSE06": 0.17, "DD-r²SCAN": 0.16, "HISS": 0.17, "r²SCAN": 0.15}, "direct_multiphonon_cross_section_at_300_K_cm²": {"HSE06": 1.9e-15, "DD-r²SCAN": 2.8e-15, "HISS": 1.8e-15, "r²SCAN": 4.6e-15}, "its_range_among_the_hybrids_in_decades": 0.2, "in_HSE06": {"coupling_eV_per_u½Å": 0.041, "coupling_taken_at": "C_Ge–H_i(0)", "Sommerfeld_factor_at_300_K": 1.0, "coefficient_at_300_K_cm³_per_s": 4.8e-08, "cross_section_cm²": {"150 K": 3.5e-16, "450 K": 3.2e-15}, "its_activation_energy_near_300_K_eV": 0.04}}, "hole_capture": {"reaction": "C_Ge–H_i(-1) + h⁺ → C_Ge–H_i(0)", "centre": "attractive", "energy_released_eV": {"HSE06": 0.1, "DD-r²SCAN": 0.1, "HISS": 0.34, "r²SCAN": -0.03}, "barrier_rests_on_an_extended_curve_in": "HSE06, DD-r²SCAN, HISS and r²SCAN", "barrier_on_the_curves_eV": {"HSE06": 0.03, "DD-r²SCAN": 0.02, "HISS": 0.0, "r²SCAN": 0.06}, "Marcus's_barrier_eV": {"HSE06": 0.03, "DD-r²SCAN": 0.03, "HISS": 0.0, "r²SCAN": 0.07}, "absorbed_light_that_frees_the_carrier_eV": {"HSE06": 0.45, "DD-r²SCAN": 0.41, "HISS": 0.73, "r²SCAN": 0.21}, "doubts_on_the_cross_section": "A value over 1.1e-13 cm² passes what s-wave scattering allows at 300 K, so it only shows that the capture is very fast.", "direct_multiphonon_cross_section_at_300_K_cm²": {"HSE06": 1.3e-13, "DD-r²SCAN": 1.6e-13, "HISS": 5.8e-13, "r²SCAN": 1e-14}, "its_range_among_the_hybrids_in_decades": 0.6, "in_HSE06": {"coupling_eV_per_u½Å": 0.038, "coupling_taken_at": "C_Ge–H_i(0)", "Sommerfeld_factor_at_300_K": 3.2, "coefficient_at_300_K_cm³_per_s": 2.5e-06, "cross_section_cm²": {"150 K": 1.5e-13, "450 K": 1e-13}, "its_activation_energy_near_300_K_eV": -0.01}}, "agreement_between_methods": {"the_level_lies": {"in the gap's lower half": "HSE06, DD-r²SCAN and HISS", "outside the gap": "r²SCAN"}, "the_lower_barrier_on_the_curves_is": {"the hole's": "HSE06 and HISS", "neither, within 0.05 eV or both too high": "DD-r²SCAN and r²SCAN"}, "the_electron's_capture_is": {"inverted": "HSE06, DD-r²SCAN, HISS and r²SCAN"}, "the_hole's_capture_is": {"not inverted": "HSE06, DD-r²SCAN and r²SCAN", "inverted": "HISS"}, "range_of_λ_among_the_hybrids_as_percent_of_its_mean": 30}, "atoms_in_HSE06": {"orbital_that_takes_the_carrier": "By Löwdin's projections at x = 0.5 and one k-point, which can make like atoms differ, it has 36% on Ge10 (mostly p), and 24% on the half of the atoms that is furthest from the defect.", "bonds_and_near_distances_that_change_most_Å_from_0_to_-1": ["Ge11–Ge10 2.440 → 2.473", "Ge10–Ge12 2.441 → 2.473", "Ge13–Ge10 2.440 → 2.473", "Ge13–Ge16 2.453 → 2.440", "Ge15–Ge12 2.453 → 2.440", "Ge11–Ge14 2.453 → 2.440"], "columns": "atom | place at x = 0, in Å from the defect's middle | move to x = 1, in Å | moments at x = 0 and 1, in μB", "nearest_atoms": ["H1 | -0.32 -0.32 -0.32 | -0.06 -0.06 -0.06 | 0.01 0.00", "C1 | 0.32 0.32 0.32 | -0.06 -0.06 -0.06 | 0.03 0.00", "Ge1 | 2.05 -0.46 -0.46 | -0.02 0.00 0.00 | 0.01 0.00", "Ge2 | -0.46 2.05 -0.46 | 0.00 -0.02 0.00 | 0.01 0.00", "Ge3 | -0.46 -0.46 2.05 | 0.00 0.00 -0.02 | 0.01 0.00", "Ge4 | -1.99 -1.99 0.88 | -0.01 -0.01 0.00 | 0.01 0.00", "Ge5 | -1.99 0.88 -1.99 | -0.01 0.00 -0.01 | 0.01 0.00", "Ge6 | 0.88 -1.99 -1.99 | 0.00 -0.01 -0.01 | 0.01 0.00", "Ge7 | -3.38 -0.57 -0.57 | -0.01 -0.01 -0.01 | 0.00 0.00", "Ge8 | -0.57 -3.38 -0.57 | -0.01 -0.01 -0.01 | 0.00 0.00", "Ge9 | -0.57 -0.57 -3.38 | -0.01 -0.01 -0.01 | 0.00 0.00", "Ge10 | 2.29 2.29 2.29 | -0.20 -0.20 -0.20 | 0.44 0.00", "Ge11 | 3.70 3.70 0.88 | -0.05 -0.05 0.10 | 0.05 0.00", "Ge12 | 3.70 0.88 3.70 | -0.05 0.10 -0.05 | 0.05 0.00", "Ge13 | 0.88 3.70 3.70 | 0.10 -0.05 -0.05 | 0.05 0.00", "Ge14 | 5.12 5.12 2.29 | -0.01 -0.01 -0.01 | 0.04 0.00", "Ge15 | 5.12 2.29 5.12 | -0.01 -0.01 -0.01 | 0.04 0.00", "Ge16 | 2.29 5.12 5.12 | -0.01 -0.01 -0.01 | 0.04 0.00"]}, "curves_in_HSE06": {"columns": "x | Q in u½Å | the cell's energy in eV above its own minimum, of C_Ge–H_i(0) | of C_Ge–H_i(-1). Brackets mark a point that the curve leaves out, as one charge's electrons are changing their state there or before it, and a dash one that wasn't obtained.", "points": ["-3.20 | -12.21 | 2.273 | –", "-2.34 | -8.94 | 1.233 | –", "-1.49 | -5.67 | 0.566 | (1.510)", "-0.76 | -2.90 | 0.158 | (0.941)", "0.00 | 0.00 | 0.000 | 0.347", "0.25 | 0.95 | 0.016 | 0.201", "0.50 | 1.91 | 0.058 | 0.091", "0.75 | 2.86 | (0.112) | 0.023", "1.00 | 3.82 | (0.132) | 0.000", "1.62 | 6.17 | (0.314) | 0.148", "2.24 | 8.54 | (0.772) | 0.599", "2.89 | 11.05 | (1.547) | 1.376", "3.65 | 13.95 | (2.700) | 2.535"]}, "host_crystal": {"primitive_cell_Å": ["0.0000 2.8289 -2.8289", "-2.8285 -2.8288 0.0000", "0.0000 2.8289 2.8289"], "supercell_matrix": [[3, 6, 3], [3, 0, 3], [3, 0, -3]], "nearest_image_Å": 17, "means_over_directions_in_HSE06": {"optical_permittivity": 15.36, "static_permittivity": 15.4}, "masses_of_one_band_and_valley_in_HSE06": {"electron": {"density_of_states": 0.21, "harmonic_mean": 0.12}, "hole": {"density_of_states": 0.39, "harmonic_mean": 0.077}}}, "notes_on_the_results": {"notes_with_values_in_HSE06_unless_they_name_another_method": ["This C_Ge–H_i(0) lies 0.35 eV above the lowest that was found at that charge, and so is metastable. The level between the two charges' lowest states is at 0.45 eV from the valence band's edge.", "In C_Ge–H_i(-1), C has left its site.", "In r²SCAN the level lies outside the gap, so one of the two charges would give up its carrier to a band.", "In r²SCAN the curves leave out one or more points at or between the minima, from where the energy or slope breaks from their trend, so barriers beyond that are less sure.", "In r²SCAN part of the carrier's orbital lies far from the defect's middle, so its values may depend on the cell's size."]}, "run_times": ["HSE06 relaxation and search for lower electronic states in our DFT code, 3 runs (217 atoms): 53 to 63 s each on one H200.", "HSE06 relaxation and search for lower electronic states in our DFT code (217 atoms): 45 s on one H100.", "HSE06 in our DFT code: both charges' relaxations, the points of both curves, and the searches for lower electronic states (217 atoms): 639 s on one H200.", "HSE06 relaxation of the perfect supercell, and band edges in the primitive cell, in our DFT code (216 atoms): 23 s on one H200.", "HSE06 electron–phonon couplings with the band edges in our DFT code (217 atoms): 306 s on one H200.", "DD-r²SCAN in our DFT code: both charges' relaxations, the points of both curves, and the searches for lower electronic states (217 atoms): 776 s on one H200.", "DD-r²SCAN relaxation of the perfect supercell, and band edges in the primitive cell, in our DFT code (216 atoms): 24 s on one H200.", "HISS in our DFT code: both charges' relaxations, the points of both curves, and the searches for lower electronic states (217 atoms): 501 s on one H200.", "HISS relaxation of the perfect supercell, and band edges in the primitive cell, in our DFT code (216 atoms): 38 s on one H200.", "r²SCAN in our DFT code: both charges' relaxations, the points of both curves, and the searches for lower electronic states (217 atoms): 4,622 s on 32 vCPUs (AMD EPYC).", "r²SCAN relaxation of the perfect supercell, and band edges in the primitive cell, in our DFT code (216 atoms): 76 s on 32 vCPUs (AMD EPYC)."]}